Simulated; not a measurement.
{"material": "Fm-3m YP(100) on Pbcn W₂C(101)", "family": "joints between two conductors", "design": {"substrate": "W2C", "film": "YP", "fit": 1}, "method": "One abrupt interface between two stoichiometric slabs in vacuum, at 0 K, with the film strained to the substrate. Indices are on the axes of each space group's standard setting. Each crystal was relaxed beforehand in r²SCAN+rVV10 in VASP. The learned potential PET-MAD ranked its faces and endings, and with D3 chose the arrangement, and but for magnetic metals and some other magnets set the film's thinning and inner displacements and each slab's far face, which DFT holds as they are. r²SCAN+rVV10 in our DFT code (PAW, 480 eV, dipole correction) relaxed up to 6 Å on each side of the interface, and the same atoms of each slab alone, for up to three pairs of endings. The values are those of the pair with the highest work of separation less the cost of its two cuts, which is the potential's less what the bare slabs gain in DFT.", "check_against_measurements": {"summary": "The works were compared with published values for 30 pairs. The 6 pairs of solid elements, whose values rest on estimated surface energies, were 0.27 J/m² off (root mean square), but the 24 of a metal on a carbide, nitride or boride, mostly measured as liquid drops and then raised by 28% (the median by which the solid metals' calculated surface energies exceed their liquids' measured surface tensions), were 1.3 J/m² too high on average, and their differences hardly beat predicting none (1.15 against 1.26 J/m²). The work functions of 41 faces, nearly all of elements, were 0.31 eV off, and 0.11 eV too low on average. Works between other compounds, and the distance, are unchecked. About a fifth of the library was added after this comparison: most of its magnets, ordered alloys and semimetals, every crystal of over 24 atoms, and those with Pr, Nd or a noble gas.", "properties": {"work of separation": {"bar": "missed, with an error in a change of 1.18 J/m², against a bar of 0.45 and 1.44 for predicting no change", "least_change_taken_as_resolved": "1.45 J/m²"}, "contact potential": {"bar": "missed, with an error in a change of 0.41 eV, against a bar of 0.30 and 0.82 for predicting no change", "least_change_taken_as_resolved": "0.45 eV"}}}, "warnings": ["Nothing tests whether the two crystals would react, or whether this interface could be grown. Other faces, endings or oxygen contents can give very different values."], "caution": "Some of these results are doubtful; see the notes after them.", "substrate": {"formula": "W2C", "space_group": "Pbcn", "lattice_lengths_A": [4.705, 6.063, 5.194], "face": "(101)", "cells_in_the_ending": 1, "outer_planes_before_relaxing": "W, W₂ at 1.2 Å, WC₂ at 1.5 Å, W at 1.7 Å", "bare_work_function_eV": 4.29}, "film": {"formula": "YP", "space_group": "Fm-3m", "lattice_lengths_A": [5.67, 5.67, 5.67], "face": "(100)", "cells_in_the_ending": 1, "outer_planes_before_relaxing": "YP, YP at 2.8 Å", "note": "The lattice lengths are the unstrained crystal's, and the bare levels the strained film's.", "bare_work_function_eV": 3.94}, "fit": "8 cells of YP(100) on 3 of W₂C(101), with [01-3] along [1-1-1], in 127.5 Å² and 206 atoms; the film is strained by +4.3% and −4.9% in the plane and +0.2% along its normal", "values": {"work_of_separation_J_per_m2": 2.41, "shortest_distance_across_A": 2.34, "contact_potential_eV": -0.34}, "standard_errors": {"work_of_separation_J_per_m2": 0.12, "contact_potential_eV": 0.12, "shortest_distance_across_A": 0.03}, "definitions": {"work_of_separation_J_per_m2": "The energy to part the interface into two relaxed slabs, with the film still strained.", "shortest_distance_across_A": "The shortest distance between an atom of the substrate and one of the film.", "contact_potential_eV": "The film's work function less the substrate's, on the bare faces that join.", "standard_errors": "Rough allowances for tied endings, a field in a slab, charge in r²SCAN's bands or a semimetal's gap on the k-mesh. They aren't statistical, and leave out the method's own error."}, "search": ["the learned potential PET-MAD, with D3's dispersion, relaxed 30 placings of 3 pairs of endings, and has a work of separation of 2.49 J/m² for this one", "W₂C ends, before relaxing and in one cell of its face, in W, W₂ at 1.2 Å, WC₂ at 1.5 Å, W at 1.7 Å", "YP ends, before relaxing and in one cell of its face, in YP, YP at 2.8 Å"], "other_endings": ["in the same DFT with W₂C ending in W₂, WC₂ at 0.4 Å, W at 0.6 Å, W₂ at 1.8 Å, which ranks 0.15 J/m² behind: contact potential −0.58 eV and work of separation 2.17 J/m² (its joined cell's furthest atom, of P, moved 1.07 Å)", "in the same DFT with W₂C ending in WC₂, W₂ at 0.5 Å, W₂ at 1.7 Å, WC₂ at 2.1 Å, which ranks 0.49 J/m² behind: contact potential −0.63 eV and work of separation 1.90 J/m² (its joined cell's furthest atom, of Y, moved 1.36 Å; less sure, for a rearranged joined cell)", "another pair of endings ties with the first, in this ranking or in the potential's alone, so its values could have come first"], "bonding": "shortest distance across 2.34 Å (P–W, the film's atom first); contacts within 1.17 times their covalent radii and 0.7 Å of both atoms' shortest: P–W 14.1 per nm² at 2.34–2.98 Å, Y–C 3.9 per nm² at 2.49–3.10 Å, Y–W 9.4 per nm² at 2.88–3.75 Å", "structure": {"cell_A": [[6.063, 7.008, 0.0], [-12.126, 7.008, 0.0], [0.0, 0.0, 38.4]], "symbols": "W C C W W W W C C W W W W C C W W W W C C W W W W C C W W W W C C W W W W C C W W W W C C W W W W C C W W W W C C W W W W C C W W W W C C W W W W C C W W W W C C W W W W C C W W W W C C W W W W C C W W W W C C W W W W C C W W W W C C W W W W C C W W W Y P Y P Y P Y P Y P Y P Y P Y P Y P Y P Y P Y P Y P Y P Y P Y P Y P Y P Y P Y P Y P Y P Y P Y P Y P Y P Y P Y P Y P Y P Y P Y P Y P Y P Y P Y P Y P Y P Y P Y P", "substrate_atoms": 126, "positions_from_the_learned_potential_A": [[-5.25, 9.9, 7.04], [-3.91, 8.4, 6.82], [-5.39, 11.94, 6.97], [-5.3, 6.92, 7.38], [-2.47, 7.18, 7.53], [-3.73, 11.93, 8.43], [-6.82, 4.83, 8.56], [-2.27, 10.45, 8.63], [-6.81, 6.94, 8.76], [-0.74, 9.07, 8.95], [-3.76, 9.05, 8.98], [-8.33, 6.78, 10.19], [-11.36, 6.78, 10.24], [-3.77, 12.34, 10.48], [-5.32, 8.86, 10.47], [-5.33, 10.94, 10.75], [-2.29, 10.89, 10.81], [-3.78, 8.74, 11.93], [-0.74, 8.7, 11.98], [-2.3, 7.28, 12.24], [-0.73, 10.78, 12.24], [-6.81, 5.86, 12.5], [-9.84, 5.82, 12.54], [-2.26, 10.7, 13.67], [-5.33, 10.64, 13.73], [-3.76, 9.22, 13.94], [-5.32, 12.73, 14.0], [-5.3, 7.8, 14.27], [-2.28, 7.76, 14.29], [-3.78, 12.68, 15.44], [-6.79, 5.59, 15.47], [-2.27, 11.23, 15.71], [-0.73, 7.66, 15.7], [-0.78, 9.76, 16.13], [-3.79, 9.78, 15.93], [-2.27, 7.35, 17.07], [-5.15, 7.45, 17.17], [-9.88, 6.18, 17.56], [-5.19, 9.49, 17.63], [-5.21, 11.58, 17.63], [-2.3, 11.78, 17.76], [-3.18, 9.37, 18.43], [0.81, 2.89, 7.04], [-9.98, 8.4, 6.82], [0.67, 4.93, 6.97], [-11.37, 6.92, 7.38], [-8.53, 7.18, 7.53], [2.33, 4.92, 8.43], [-6.82, 11.84, 8.56], [-8.33, 10.45, 8.63], [5.32, 6.94, 8.76], [-6.81, 9.07, 8.95], [-9.82, 9.05, 8.98], [3.8, 6.78, 10.19], [0.77, 6.78, 10.24], [2.29, 5.33, 10.48], [0.75, 1.85, 10.47], [0.73, 3.93, 10.75], [-8.35, 10.89, 10.81], [-9.84, 8.74, 11.93], [-6.81, 8.7, 11.98], [-8.36, 7.28, 12.24], [-6.8, 10.78, 12.24], [-6.81, 12.87, 12.5], [2.29, 5.82, 12.54], [-8.33, 10.66, 13.69], [0.74, 3.6, 13.72], [-9.83, 9.19, 13.96], [0.76, 5.69, 13.97], [-11.41, 7.81, 14.28], [-8.32, 7.76, 14.32], [2.32, 5.54, 15.41], [-6.79, 12.57, 15.52], [-8.29, 11.11, 15.75], [-6.78, 7.67, 15.81], [-6.66, 9.76, 16.05], [2.26, 2.7, 15.98], [-8.42, 7.59, 17.19], [-11.41, 7.52, 17.32], [2.25, 5.89, 17.62], [0.65, 2.62, 17.48], [0.55, 4.68, 17.66], [3.77, 4.5, 17.78], [-9.77, 9.48, 18.65], [0.81, 9.9, 7.04], [2.15, 8.4, 6.82], [-5.39, 4.93, 6.97], [0.76, 6.92, 7.38], [3.6, 7.18, 7.53], [-3.73, 4.92, 8.43], [-0.76, 4.83, 8.56], [-2.27, 3.45, 8.63], [-0.75, 6.94, 8.76], [-0.74, 2.06, 8.95], [2.31, 9.05, 8.98], [-2.27, 6.78, 10.19], [-5.29, 6.78, 10.24], [-3.77, 5.33, 10.48], [0.75, 8.86, 10.47], [-5.33, 3.93, 10.75], [-2.29, 3.88, 10.81], [2.29, 8.74, 11.93], [-0.74, 1.69, 11.98], [3.77, 7.28, 12.24], [-0.73, 3.78, 12.24], [-0.74, 5.86, 12.5], [-3.78, 5.82, 12.54], [-2.29, 3.66, 13.64], [-5.31, 3.63, 13.71], [-3.75, 2.18, 13.94], [-5.31, 5.72, 13.97], [0.75, 7.79, 14.21], [3.79, 7.72, 14.35], [-3.82, 5.55, 15.46], [-0.75, 5.53, 15.43], [-2.28, 4.11, 15.69], [-0.8, 0.62, 15.87], [-0.73, 2.7, 15.96], [-3.82, 2.69, 15.93], [3.73, 7.32, 17.41], [0.92, 7.42, 16.97], [-3.76, 5.94, 17.64], [0.69, 9.44, 17.51], [-5.36, 4.53, 17.81], [-2.31, 4.49, 17.71], [-3.63, 2.34, 18.56], [1.74, 4.19, 31.45], [2.88, 6.82, 31.58], [2.88, 6.82, 28.73], [1.74, 4.19, 28.7], [1.74, 4.19, 25.88], [2.88, 6.82, 25.88], [2.95, 6.96, 23.07], [1.73, 4.25, 23.06], [1.8, 5.02, 20.39], [3.12, 7.45, 20.02], [0.23, 7.7, 31.45], [-4.7, 3.32, 31.58], [-4.7, 3.32, 28.73], [0.23, 7.69, 28.7], [0.23, 7.69, 25.88], [-4.7, 3.31, 25.88], [-4.67, 3.35, 23.05], [0.25, 7.7, 22.87], [-0.16, 7.97, 19.78], [-4.86, 3.52, 20.23], [-2.05, 2.44, 31.45], [-0.91, 5.07, 31.58], [-0.91, 5.07, 28.73], [-2.05, 2.44, 28.7], [-2.04, 2.44, 25.88], [-0.91, 5.07, 25.88], [-0.9, 5.12, 23.08], [-1.96, 2.52, 23.01], [-1.3, 2.63, 20.23], [-0.9, 5.26, 19.73], [-5.08, 9.45, 31.45], [-3.94, 12.08, 31.58], [-3.94, 12.08, 28.73], [-5.08, 9.45, 28.7], [-5.08, 9.45, 25.88], [-3.94, 12.07, 25.88], [-4.02, 11.96, 23.06], [-5.18, 9.38, 22.98], [-5.73, 9.19, 20.03], [-4.06, 11.54, 19.92], [-1.29, 11.2, 31.45], [-6.21, 6.82, 31.58], [-6.21, 6.82, 28.73], [-1.29, 11.2, 28.7], [-1.29, 11.2, 25.88], [-6.21, 6.82, 25.88], [-6.21, 6.8, 23.19], [-1.3, 11.2, 23.18], [-1.36, 11.12, 20.53], [-6.65, 6.45, 18.91], [-3.56, 5.94, 31.45], [-2.42, 8.57, 31.58], [-2.42, 8.57, 28.73], [-3.56, 5.94, 28.7], [-3.56, 5.94, 25.88], [-2.42, 8.57, 25.88], [-2.43, 8.52, 23.18], [-3.57, 5.94, 23.01], [-3.61, 6.06, 20.11], [-2.7, 8.61, 20.58], [-6.59, 12.95, 31.45], [0.61, 1.56, 31.58], [0.61, 1.56, 28.73], [-6.59, 12.95, 28.7], [-6.59, 12.95, 25.88], [0.61, 1.56, 25.88], [0.67, 1.53, 23.05], [-6.6, 12.94, 23.03], [-6.64, 12.89, 20.15], [0.86, 1.15, 20.06], [-8.87, 7.7, 31.45], [-7.73, 10.32, 31.58], [-7.73, 10.32, 28.73], [-8.87, 7.69, 28.7], [-8.87, 7.69, 25.88], [-7.73, 10.32, 25.88], [-7.78, 10.34, 23.04], [-8.85, 7.63, 23.03], [-8.92, 7.09, 20.3], [-8.12, 10.49, 20.15]], "relaxed_positions_A": [[-5.25, 9.9, 7.04], [-3.91, 8.4, 6.82], [-5.39, 11.94, 6.97], [-5.3, 6.92, 7.38], [-2.47, 7.18, 7.53], [-3.73, 11.93, 8.43], [-6.82, 4.83, 8.56], [-2.27, 10.45, 8.63], [-6.81, 6.94, 8.76], [-0.74, 9.07, 8.95], [-3.76, 9.05, 8.98], [-8.33, 6.78, 10.19], [-11.36, 6.78, 10.24], [-3.77, 12.34, 10.48], [-5.32, 8.86, 10.47], [-5.33, 10.94, 10.75], [-2.29, 10.89, 10.81], [-3.78, 8.74, 11.93], [-0.74, 8.7, 11.98], [-2.3, 7.28, 12.24], [-0.73, 10.78, 12.24], [-6.81, 5.86, 12.5], [-9.84, 5.82, 12.54], [-2.29, 10.68, 13.66], [-5.33, 10.63, 13.73], [-3.77, 9.2, 13.94], [-5.33, 12.71, 13.99], [-5.32, 7.77, 14.23], [-2.29, 7.74, 14.31], [-3.78, 12.61, 15.45], [-6.78, 5.55, 15.47], [-2.25, 11.18, 15.72], [-0.74, 7.64, 15.71], [-0.74, 9.75, 16.06], [-3.78, 9.72, 15.94], [-2.29, 7.42, 17.1], [-5.17, 7.43, 17.17], [-9.85, 6.12, 17.53], [-5.2, 9.48, 17.64], [-5.22, 11.58, 17.61], [-2.27, 11.72, 17.77], [-3.23, 9.42, 18.48], [0.81, 2.89, 7.04], [-9.98, 8.4, 6.82], [0.67, 4.93, 6.97], [-11.37, 6.92, 7.38], [-8.53, 7.18, 7.53], [2.33, 4.92, 8.43], [-6.82, 11.84, 8.56], [-8.33, 10.45, 8.63], [5.32, 6.94, 8.76], [-6.81, 9.07, 8.95], [-9.82, 9.05, 8.98], [3.8, 6.78, 10.19], [0.77, 6.78, 10.24], [2.29, 5.33, 10.48], [0.75, 1.85, 10.47], [0.73, 3.93, 10.75], [-8.35, 10.89, 10.81], [-9.84, 8.74, 11.93], [-6.81, 8.7, 11.98], [-8.36, 7.28, 12.24], [-6.8, 10.78, 12.24], [-6.81, 12.87, 12.5], [2.29, 5.82, 12.54], [-8.32, 10.63, 13.69], [0.74, 3.59, 13.72], [-9.83, 9.18, 13.96], [0.75, 5.69, 13.99], [-11.4, 7.78, 14.28], [-8.32, 7.76, 14.33], [2.32, 5.55, 15.44], [-6.77, 12.57, 15.53], [-8.27, 11.11, 15.74], [-6.77, 7.64, 15.79], [-6.66, 9.73, 16.02], [2.27, 2.72, 15.98], [-8.37, 7.53, 17.22], [-11.37, 7.51, 17.27], [2.24, 5.9, 17.63], [0.7, 2.59, 17.5], [0.58, 4.63, 17.64], [3.79, 4.5, 17.76], [-9.64, 9.39, 18.6], [0.81, 9.9, 7.04], [2.15, 8.4, 6.82], [-5.39, 4.93, 6.97], [0.76, 6.92, 7.38], [3.6, 7.18, 7.53], [-3.73, 4.92, 8.43], [-0.76, 4.83, 8.56], [-2.27, 3.45, 8.63], [-0.75, 6.94, 8.76], [-0.74, 2.06, 8.95], [2.31, 9.05, 8.98], [-2.27, 6.78, 10.19], [-5.29, 6.78, 10.24], [-3.77, 5.33, 10.48], [0.75, 8.86, 10.47], [-5.33, 3.93, 10.75], [-2.29, 3.88, 10.81], [2.29, 8.74, 11.93], [-0.74, 1.69, 11.98], [3.77, 7.28, 12.24], [-0.73, 3.78, 12.24], [-0.74, 5.86, 12.5], [-3.78, 5.82, 12.54], [-2.28, 3.64, 13.66], [-5.33, 3.6, 13.74], [-3.76, 2.17, 13.94], [-5.32, 5.69, 13.98], [0.75, 7.77, 14.23], [3.79, 7.72, 14.34], [-3.81, 5.54, 15.48], [-0.73, 5.53, 15.44], [-2.27, 4.12, 15.69], [-0.79, 0.62, 15.87], [-0.7, 2.7, 15.97], [-3.8, 2.69, 15.94], [3.72, 7.34, 17.36], [0.86, 7.44, 17.02], [-3.7, 5.94, 17.65], [0.7, 9.46, 17.49], [-5.35, 4.55, 17.8], [-2.28, 4.46, 17.73], [-3.65, 2.34, 18.57], [1.73, 4.19, 31.49], [2.87, 6.81, 31.61], [2.87, 6.82, 28.76], [1.73, 4.19, 28.73], [1.73, 4.19, 25.92], [2.87, 6.81, 25.92], [2.94, 6.93, 23.11], [1.73, 4.24, 23.09], [1.81, 4.88, 20.41], [3.06, 7.41, 20.02], [0.22, 7.69, 31.49], [-4.71, 3.31, 31.61], [-4.71, 3.31, 28.76], [0.21, 7.69, 28.73], [0.22, 7.69, 25.92], [-4.71, 3.31, 25.92], [-4.68, 3.34, 23.1], [0.24, 7.69, 22.95], [-0.03, 7.89, 20.06], [-4.85, 3.52, 20.25], [-2.06, 2.43, 31.49], [-0.92, 5.06, 31.61], [-0.92, 5.06, 28.76], [-2.06, 2.43, 28.73], [-2.06, 2.43, 25.92], [-0.92, 5.06, 25.92], [-0.9, 5.11, 23.13], [-1.98, 2.5, 23.07], [-1.4, 2.6, 20.36], [-0.85, 5.19, 19.74], [-5.09, 9.44, 31.49], [-3.95, 12.07, 31.61], [-3.95, 12.07, 28.76], [-5.09, 9.44, 28.73], [-5.09, 9.44, 25.92], [-3.95, 12.07, 25.92], [-4.03, 11.96, 23.12], [-5.18, 9.36, 23.01], [-5.68, 9.14, 20.09], [-4.12, 11.55, 19.98], [-1.3, 11.2, 31.49], [-6.23, 6.81, 31.61], [-6.23, 6.82, 28.76], [-1.3, 11.19, 28.73], [-1.3, 11.19, 25.92], [-6.23, 6.81, 25.92], [-6.23, 6.79, 23.25], [-1.32, 11.19, 23.19], [-1.36, 11.1, 20.56], [-6.65, 6.46, 18.91], [-3.57, 5.94, 31.49], [-2.44, 8.57, 31.61], [-2.44, 8.57, 28.76], [-3.58, 5.94, 28.73], [-3.57, 5.94, 25.92], [-2.44, 8.57, 25.92], [-2.47, 8.51, 23.2], [-3.58, 5.93, 23.03], [-3.58, 6.04, 20.14], [-2.6, 8.57, 20.57], [-6.61, 12.95, 31.49], [0.6, 1.56, 31.61], [0.59, 1.56, 28.76], [-6.61, 12.95, 28.73], [-6.6, 12.95, 25.92], [0.6, 1.56, 25.92], [0.67, 1.53, 23.11], [-6.61, 12.94, 23.03], [-6.62, 12.96, 20.17], [0.89, 1.29, 20.14], [-8.88, 7.69, 31.49], [-7.74, 10.32, 31.61], [-7.74, 10.32, 28.76], [-8.88, 7.69, 28.73], [-8.88, 7.69, 25.92], [-7.74, 10.32, 25.92], [-7.79, 10.33, 23.07], [-8.86, 7.63, 23.06], [-8.95, 7.03, 20.36], [-8.05, 10.51, 20.13]], "largest_force_eV_per_A": 0.038}, "notes_on_the_results": {"warnings": ["YP has few states at its Fermi level, which its faces, strain or doping can therefore move, and it's calculated without spin–orbit coupling.", "The joined cell has rearranged, moving an atom of P in YP by 1.4 Å, and another search could end elsewhere."]}, "run_times": ["structure search with the learned potential PET-MAD and D3 (206 atoms): 418 s on 16 vCPUs (AMD EPYC).", "r²SCAN+rVV10 relaxation of a slab in our DFT code, 7 runs (80 to 206 atoms): 122 to 1,357 s each on 16 vCPUs (AMD EPYC, Intel Xeon).", "r²SCAN+rVV10 single point of a slab in our DFT code, 3 runs (206 atoms): 372 to 528 s each on 60 vCPUs (AMD EPYC).", "r²SCAN+rVV10 single point of a slab in our DFT code, 4 runs (80 to 126 atoms): 44 to 189 s each on 16 vCPUs (AMD EPYC, Intel Xeon)."]}